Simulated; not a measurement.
{"series": "Reductive elimination of H–SiH3 from MH2(SiH3), in the gas", "what_changes": "the central atom, M", "about": "These values are gathered from the members' own records, and the series may have further members that aren't given here. A pair of members is compared in the methods that have both. The methods disagree on it if two put it in opposite orders, each by more than any stated margin, and it's otherwise too close to tell if one is within that margin. Signs are counted likewise. A percentage is null where the mean size is within the margin. Agreement between methods doesn't show that they're right.", "quantities": [{"quantity": "the reaction's enthalpy at 298 K, in kJ/mol", "methods_and_checks": ["Single points, in Gaussian bases, on PBE0-D3(BJ) structures, with shared vibrational and spin–orbit terms. CCSD(T) is in a triple-zeta basis, with MP2's correction to quadruple zeta. A member may never have been made. The check that follows covers only the members that are marked as within it. On 16 measured enthalpies of reductive elimination (of H2, CH4, SiH4 or a halogen, mostly from groups 13 and 14), ωB97M-V is off by a mean of 11 kJ/mol (3.7%), and passes the marks that were set beforehand."], "members": [{"member": "BH2(SiH3)", "note": "The DFT code warned of BH in r²SCAN-D4 (unstable start), so that method's value is less sure.", "ωB97M-V": 320.3, "PBE0-D3(BJ)": 348.6, "r²SCAN-D4": 345.1, "ωB97M(2)": 323.1, "CCSD(T)": 304.1}, {"member": "AlH2(SiH3)", "ωB97M-V": 102.1, "PBE0-D3(BJ)": 126.4, "r²SCAN-D4": 134.5, "ωB97M(2)": 103.6, "CCSD(T)": 107.3}, {"member": "GaH2(SiH3)", "ωB97M-V": 65.4, "PBE0-D3(BJ)": 83.2, "r²SCAN-D4": 89.5, "ωB97M(2)": 70.3, "CCSD(T)": 64.5}, {"member": "InH2(SiH3)", "ωB97M-V": 26.7, "PBE0-D3(BJ)": 34.2, "r²SCAN-D4": 34.6, "ωB97M(2)": 21.6, "CCSD(T)": 11.1}, {"member": "PH2(SiH3)", "ωB97M-V": 242.4, "PBE0-D3(BJ)": 242.7, "r²SCAN-D4": 234.5, "ωB97M(2)": 235.4, "CCSD(T)": 227.7}, {"member": "AsH2(SiH3)", "ωB97M-V": 174.5, "PBE0-D3(BJ)": 188.3, "r²SCAN-D4": 182.6, "ωB97M(2)": 181.4, "CCSD(T)": 174.7}, {"member": "SbH2(SiH3)", "ωB97M-V": 116.0, "PBE0-D3(BJ)": 129.8, "r²SCAN-D4": 119.6, "ωB97M(2)": 120.4, "CCSD(T)": 114.3}, {"member": "BiH2(SiH3)", "note": "BiH has a degenerate ground state, whose spin–orbit lowering (about 30 kJ/mol to first order) is treated only roughly, and may be missed in part or wholly. Every method shares that error.", "ωB97M-V": 36.7, "PBE0-D3(BJ)": 51.5, "r²SCAN-D4": 39.3, "ωB97M(2)": 38.5, "CCSD(T)": 35.7}], "agreement": {"margin": 4.0, "all methods": {"on_each_member's_sign": {"agree": 8, "disagree": 0}, "on_each_pair's_order": {"agree": 27, "disagree": 1}}, "PBE0-D3(BJ) against ωB97M-V": {"on_each_member's_sign": {"agree": 8, "disagree": 0}, "on_each_pair's_order": {"agree": 27, "disagree": 0, "too_close_to_tell": 1}, "mean_difference": 15.1, "mean_absolute_difference_as_percent_of_the_mean_size": 11.1, "mean_absolute_difference_in_changes_between_members_as_percent_of_their_mean_size": 8.6}, "r²SCAN-D4 against ωB97M-V": {"on_each_member's_sign": {"agree": 8, "disagree": 0}, "on_each_pair's_order": {"agree": 27, "disagree": 1}, "mean_difference": 11.9, "mean_absolute_difference_as_percent_of_the_mean_size": 10.3, "mean_absolute_difference_in_changes_between_members_as_percent_of_their_mean_size": 13.3}, "ωB97M(2) against ωB97M-V": {"on_each_member's_sign": {"agree": 8, "disagree": 0}, "on_each_pair's_order": {"agree": 28, "disagree": 0}, "mean_difference": 1.28, "mean_absolute_difference_as_percent_of_the_mean_size": 3.2, "mean_absolute_difference_in_changes_between_members_as_percent_of_their_mean_size": 4.6}, "CCSD(T) against ωB97M-V": {"on_each_member's_sign": {"agree": 8, "disagree": 0}, "on_each_pair's_order": {"agree": 28, "disagree": 0}, "mean_difference": -5.59, "mean_absolute_difference_as_percent_of_the_mean_size": 5.1, "mean_absolute_difference_in_changes_between_members_as_percent_of_their_mean_size": 7.9}}}, {"quantity": "the saddle point's enthalpy over the separate reactants at 298 K, in kJ/mol", "methods_and_checks": ["Single points, in Gaussian bases, on PBE0-D3(BJ) structures, with shared vibrational and spin–orbit terms. CCSD(T) is in a triple-zeta basis, with MP2's correction to quadruple zeta. A member may never have been made. The check that follows covers only the members that are marked as within it. A check on 9 measured activation energies (of β-hydride elimination from alkyls of B, Al and Ga, and of the decay of SiH4, Si2H6 and GeH4) missed its marks, as only 5 gave a saddle in PBE0. With ωB97M-V added for such saddles, 9 of the same cases give one, and ωB97M-V is off by a mean of 10 kJ/mol (6.3%), and most on Si2H6, whose saddle lies under its products. Its changes between like molecules are 83% off, and too few are clear for a verdict."], "members": [{"member": "AlH2(SiH3)", "ωB97M-V": 175.3, "PBE0-D3(BJ)": 168.0, "r²SCAN-D4": 165.4, "ωB97M(2)": 183.2, "CCSD(T)": 179.3}, {"member": "GaH2(SiH3)", "ωB97M-V": 153.3, "PBE0-D3(BJ)": 146.2, "r²SCAN-D4": 141.8, "ωB97M(2)": 159.2, "CCSD(T)": 150.7}, {"member": "InH2(SiH3)", "ωB97M-V": 144.9, "PBE0-D3(BJ)": 133.7, "r²SCAN-D4": 128.1, "ωB97M(2)": 145.8, "CCSD(T)": 135.9}], "agreement": {"margin": 4.0, "all methods": {"on_each_member's_sign": {"agree": 3, "disagree": 0}, "on_each_pair's_order": {"agree": 3, "disagree": 0}}, "PBE0-D3(BJ) against ωB97M-V": {"on_each_member's_sign": {"agree": 3, "disagree": 0}, "on_each_pair's_order": {"agree": 3, "disagree": 0}, "mean_difference": -8.53, "mean_absolute_difference_as_percent_of_the_mean_size": 5.4, "mean_absolute_difference_in_changes_between_members_as_percent_of_their_mean_size": 13.5}, "r²SCAN-D4 against ωB97M-V": {"on_each_member's_sign": {"agree": 3, "disagree": 0}, "on_each_pair's_order": {"agree": 3, "disagree": 0}, "mean_difference": -12.7, "mean_absolute_difference_as_percent_of_the_mean_size": 8.1, "mean_absolute_difference_in_changes_between_members_as_percent_of_their_mean_size": 22.7}, "ωB97M(2) against ωB97M-V": {"on_each_member's_sign": {"agree": 3, "disagree": 0}, "on_each_pair's_order": {"agree": 3, "disagree": 0}, "mean_difference": 4.9, "mean_absolute_difference_as_percent_of_the_mean_size": 3.1, "mean_absolute_difference_in_changes_between_members_as_percent_of_their_mean_size": 23.0}, "CCSD(T) against ωB97M-V": {"on_each_member's_sign": {"agree": 3, "disagree": 0}, "on_each_pair's_order": {"agree": 3, "disagree": 0}, "mean_difference": -2.53, "mean_absolute_difference_as_percent_of_the_mean_size": 3.3, "mean_absolute_difference_in_changes_between_members_as_percent_of_their_mean_size": 42.8}}}]}